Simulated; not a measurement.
{"formula": "Ca2RuAuN", "space_group": "P4/mmm", "property": "orbital make-up of the electronic states", "method": {"name": "r²SCAN, with Löwdin's projections of the states", "program": "our DFT code", "known_error": "In our tests on 61 crystals, our DFT code and VASP agreed within 0.05 eV on a centre and 1 point on a share nine times in ten, but another choice of orbitals often changes a share by 10 to 60% of itself, and typically moves a centre by 0.1 eV, or by 0.3 for an early metal's d and 0.7 for a metal's p."}, "notes": ["Our DFT code projects the states on free atoms' orbitals, made orthogonal by Löwdin's method, and our own script averages over energy, so counts and shares are approximate.", "A shell's centre is the mean energy of the middle 80% of its filled states, over all its element's atoms, and its marks are the means around their 10% and 90% points. Its count includes its share of the bonds, so a formally empty shell has one too.", "What a shell has below the lowest energy that is counted, as in the 2s bands of N, O and F, is left out, so its count can be short.", "Energies are from the Fermi level, and states are counted down to −12 eV. A shell may have gaps between its marks, so its centre is a mean and needn't be a level. Weight in a distant band can pull a mark far out, and the centre too.", "Densities of states are of both spins, and are converged to about 5%, except beside narrow peaks and in dips. Those at the Fermi level are averaged over about 0.1 eV, so beside a steep edge they take in its tail.", "The rest of the states lies in shells that aren't named, such as most elements' outer s, or in no orbital, as between the atoms. Most metals' empty p shells aren't projected on, so their neighbours' counts and shares take in part of that weight.", "The empty d shell of Ca is projected on for the shares, and not for the counts.", "The d shell of Ca is wide enough to take in part of the neighbours' states, so its weight at the Fermi level can be too high.", "These states are calculated without spin–orbit coupling, which would split Au 5d."], "values": {"filled_shells": {"Ru 4d": {"electrons_per_atom": 7.2, "centre_eV": -1.96, "lower_mark_eV": -5.4, "upper_mark_eV": -0.6}, "Au 5d": {"electrons_per_atom": 9.9, "centre_eV": -4.39, "lower_mark_eV": -4.7, "upper_mark_eV": -4.0}, "N 2p": {"electrons_per_atom": 4.3, "centre_eV": -4.55, "lower_mark_eV": -6.4, "upper_mark_eV": -2.2}}, "states_at_the_fermi_level_per_eV_per_atom": 0.36, "mean_states_per_eV_per_atom_in_ranges_from_the_fermi_level": {"−1.5 to 0 eV": 0.81, "−0.3 to 0 eV": 0.41, "0 to 0.3 eV": 0.38, "0 to 1.5 eV": 0.35}, "shares_at_the_fermi_level_percent": {"Ru 4d": 38, "Ca 3d": 26, "N 2p": 10, "Au 5d": 2, "the rest": 24}, "states_at_the_fermi_level_per_eV_per_atom_of_its_element": {"Ca 3d": 0.23, "Ru 4d": 0.69, "Au 5d": 0.044, "N 2p": 0.18}}, "structure": {"cell": {"a": 5.016, "c": 3.756}, "sites": [["Ca", "2e", 0, 0.5, 0.5], ["Ru", "1a", 0, 0, 0], ["Au", "1c", 0.5, 0.5, 0], ["N", "1b", 0, 0, 0.5]], "relaxed_in": "r²SCAN", "starting_structure": "a calculated one from the Alexandria database"}, "ground_state": {"method": "r²SCAN", "program": "our DFT code", "energy_above_hull_meV_per_atom": 56, "magnetic_order": "none"}, "notes_on_the_results": {"notes": ["Within 1.5 eV of the Fermi level the density of states, per eV and atom and averaged over about 0.1 eV, is highest (1.81) at −1.30 eV. It stays above half of that from −1.58 to −1.07 eV, which reaches beyond those 1.5 eV. Within 1.5 eV of the Fermi level it is lowest (0.24) at +1.20 eV."]}, "run_times": {"this_property": ["Our DFT code, r²SCAN single point with density of states, 2 runs (5 atoms, 490 k-points, 3,042-point k-mesh for the density of states): 24 to 28 s each on 4 vCPUs (AMD EPYC).", "Of these, the runs added for the analysis of the shells (methods run: r²SCAN) used 1.9 vCPU-minutes.", "Of these, the runs added for the analysis of the Fermi level (methods run: r²SCAN) used 96 vCPU-seconds.", "A calculation may also rest on runs that weren't added for it."]}}